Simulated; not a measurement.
{"formula": "BaHg2Tl2", "space_group": "P4_2/mnm", "property": "plasma frequency and Fermi velocity", "method": {"name": "r²SCAN", "program": "The DFT code and BoltzTraP2 26.3.1", "known_error": "In our tests on 28 metals, its plasma frequencies missed the measured ones by 13% in the median and were mostly too high, most of all in the magnets Fe and FeSn, at 1.7 and 2.6 times the measured."}, "notes": ["BoltzTraP2 interpolated the bands from 616 irreducible k-points. The sums over the Fermi surface are at 300 K, without spin–orbit coupling. The plasma frequency is Drude's, unscreened. All electrons are taken to have one mean free path λ, which isn't calculated. Correlations that make electrons heavier are left out."], "caution": "The crystal's structure or ground state is in some doubt; see the notes after the results.", "structure": {"cell": {"a": 10.844, "c": 5.186}, "sites": [["Ba", "4f", 0.1497, 0.1497, 0], ["Hg", "4f", 0.4042, 0.4042, 0], ["Hg", "4g", 0.1834, 0.8166, 0], ["Tl", "8i", 0.1397, 0.5332, 0]], "relaxed_in": "r²SCAN", "starting_structure": "a measured one from the Crystallography Open Database"}, "values": {"plasma_frequency_eV": 2.75, "rms_fermi_velocity_1e5_m_per_s": 4.54, "resistivity_times_mean_free_path_1e-16_ohm_m2": 32.1, "lowest_plasma_frequency_eV": 2.36, "highest_plasma_frequency_eV": 3.39, "resistivity_times_mean_free_path_along_best_axis_1e-16_ohm_m2": 22.3, "resistivity_times_mean_free_path_along_worst_axis_1e-16_ohm_m2": 41.1}, "ground_state": {"method": "r²SCAN", "program": "dft", "energy_above_hull_meV_per_atom": 0, "magnetic_order": "none"}, "notes_on_the_results": {"notes": ["The plasma frequency is 2.36 eV in the ab plane and 3.39 along c, with a root mean square of 2.75. On their own k-mesh, these sums have 0.43 states per eV and atom at the Fermi level.", "The resistivity times λ is 41.1 × 10⁻¹⁶ Ω m² in the ab plane and 22.3 along c, with a harmonic mean of 32.1.", "The remaining notes are on the crystal's structure and ground state.", "Its volume ends 5% larger than in the measured structure from which it began, which is beyond the usual error."]}, "run_times": {"this_property": ["r²SCAN single point with band energies, 9 runs (20 atoms, 72 k-points): from 15 s (bands at 21 k-points) to 92 s (bands at 616 k-points) on 16 vCPUs (AMD EPYC), summing to 8.9 min.", "BoltzTraP2, band interpolation and Boltzmann transport, 5 runs (20 atoms, 8 bands): from 2 s (21 irreducible k-points) to 5 s (616 irreducible k-points) on 4 vCPUs (Intel Xeon), summing to 15 s.", "Together these used 2.4 vCPU-hours."]}}